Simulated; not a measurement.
{"formula": "Mg2AlCr3S8", "space_group": "R-3m", "property": "electronic permittivity and Born charges", "method": {"name": "HSE06 perturbation theory, with the ions held, on the structure from r²SCAN, in its magnetic order", "program": "dft", "known_error": "In our tests of HSE06 on 15 magnetic insulators, beside four in which it gave no value or didn't finish, the electronic permittivity was typically 6% from the measured one, and no crystal's mean error was much over 10%, except in two compounds of Eu, whose values were 20 and 51% too high."}, "notes": ["The indices and the reflectance, at normal incidence, hold well below the gap and above the vibrations, and the polarisability is by Clausius and Mossotti's relation. A single permittivity is a mean over directions, and the single index and the reflectance follow from the mean electronic permittivity. The principal indices are listed lowest first, and the birefringence is their spread.", "Tensors have x along a and y in the plane of a and b, and a Born tensor is that of the atom at its site's listed position, with a row for each direction of the field. An element's sites are numbered in the structure's order.", "The structure's stability wasn't tested in HSE06.", "The remaining notes are on the crystal's structure and ground state.", "r²SCAN can choose the wrong magnetic order, or give one to a crystal that really has none."], "caution": "The crystal's structure or ground state is in some doubt; see the notes after the results.", "values": {"electronic_permittivity": 6.18, "refractive_index": 2.49, "principal_refractive_indices": [2.407, 2.524, 2.524], "birefringence": 0.117, "reflectance_below_the_gap": 0.182, "electronic_polarisability_Å3_per_formula_unit": 39.8, "electronic_permittivity_tensor": [[6.37, 0, 0], [0, 6.37, 0], [0, 0, 5.79]], "born_charges_e": [{"site": "Mg", "mean": 2.25, "tensor": [[2.15, 0, 0], [0, 2.15, 0], [0, 0, 2.46]]}, {"site": "Al", "mean": 3.01, "tensor": [[2.2, 0, 0], [0, 2.2, 0], [0, 0, 4.64]]}, {"site": "Cr", "mean": 2.23, "tensor": [[1.63, 0, 0], [0, 3.59, -0.63], [0, -0.5, 1.47]]}, {"site": "S1", "mean": -1.73, "tensor": [[-1.8, 0, 0], [0, -1.8, 0], [0, 0, -1.6]]}, {"site": "S2", "mean": -1.79, "tensor": [[-1.72, -0.12, 0.03], [-0.12, -1.86, -0.02], [0.27, -0.16, -1.79]]}]}, "structure": {"cell": {"a": 7.209, "c": 17.569}, "sites": [["Mg", "6c", 0, 0, 0.3759], ["Al", "3a", 0, 0, 0], ["Cr", "9d", 0.5, 0, 0.5], ["S", "6c", 0, 0, 0.2377], ["S", "18h", 0.1499, 0.8501, 0.0872]], "relaxed_in": "r²SCAN", "starting_structure": "a calculated one from the Materials Project"}, "ground_state": {"method": "r²SCAN", "program": "dft", "energy_above_hull_meV_per_atom": 1, "magnetic_order": "antiferromagnetic"}, "notes_on_the_results": {"notes": ["The remaining notes are on the crystal's structure and ground state.", "Without a U, the gap in r²SCAN of a compound with moments on an open d shell can be several times too narrow."]}, "run_times": {"this_property": ["HSE06 single point (28 atoms, 16 k-points, spin-polarised): 43 s on 16 vCPUs (AMD EPYC).", "HSE06 DFPT permittivity and Born charges with their ground state (28 atoms, 16 k-points, further k-points of its own for the field's response, spin-polarised): 8.1 min on 32 vCPUs (AMD EPYC).", "Together these used 4.5 vCPU-hours."]}}